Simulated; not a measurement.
{"formula": "WFeSi", "space_group": "F-43m", "property": "effective masses", "method": {"name": "r²SCAN without spin–orbit coupling or phonons, as the bare bands' conductivity masses, averaged over each edge's carriers at 300 K", "program": "The DFT code and BoltzTraP2 26.3.1", "known_error": "We have no test on the edges of a gap that may lie between d levels, whose masses depend strongly on the functional."}, "notes": ["The distance to the next band is the least at one k-point, among the states within 0.1 eV of the edge.", "Spin–orbit coupling splits a degenerate valence top, and in our tests on nine cubic crystals made the holes' density-of-states mass 1.8 times lighter.", "The remaining notes are on the crystal's structure and ground state.", "r²SCAN puts the magnetic metals Cr, Fe and Co too low in energy beside many of their compounds, so one that has been made can seem unstable, most of all where that element is among its competing phases.", "In an intermetallic compound, boride, carbide or silicide of a transition metal, the gap in r²SCAN can be too wide as well as too narrow."], "caution": "Some of these results are doubtful; see the notes after them.", "values": {"electron_mass_mₑ": 0.17, "electron_density_of_states_mass_mₑ": 0.35, "effective_density_of_conduction_states_at_300_K_per_cm3": 5.1e+18, "conduction_bottom_at": "X", "distance_to_the_next_conduction_band_eV": 1.42, "hole_mass_mₑ": 0.93, "hole_density_of_states_mass_mₑ": 4.1, "effective_density_of_valence_states_at_300_K_per_cm3": 2.1e+20, "valence_top_at": "L", "distance_to_the_next_valence_band_eV": 0.0}, "structure": {"cell": {"a": 5.512}, "sites": [["W", "4a", 0, 0, 0], ["Fe", "4c", 0.25, 0.25, 0.25], ["Si", "4b", 0.5, 0.5, 0.5]], "relaxed_in": "r²SCAN", "starting_structure": "a calculated one from the Materials Project"}, "ground_state": {"method": "r²SCAN", "program": "dft", "energy_above_hull_meV_per_atom": 97, "magnetic_order": "none"}, "notes_on_the_results": {"notes": ["Two bands meet at the valence top, to within 5 meV.", "The gap of these bands, 0.17 eV, is well under HSE06's with spin–orbit coupling, 0.58, but HSE06 can overstate the gaps of such compounds, so either may be the nearer.", "The remaining notes are on the crystal's structure and ground state.", "The crystal lies 97 meV per atom above another structure of this formula, one from our own calculations in space group Cmcm."]}, "run_times": {"this_property": ["r²SCAN single point with band energies, 6 runs (3 atoms, 8×8×8 k-mesh): from 4 s (bands at 133 k-points) to 8 s (bands at 320 k-points) on 4 vCPUs (AMD EPYC), summing to 36 s.", "BoltzTraP2, band interpolation and Boltzmann transport (3 atoms, 3 bands, 611 irreducible k-points): 65 s on 4 vCPUs (AMD EPYC).", "Together these used 6.7 vCPU-minutes."]}}